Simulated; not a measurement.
{"formula": "MnF4", "space_group": "P4_2/mnm", "property": "altermagnetism and spin splitting", "method": {"name": "r²SCAN+U+rVV10 (U = 1.7 eV on Mn)", "program": "dft", "known_error": "Its classing of a given order agreed with a second analysis for all 137 antiferromagnets in our tests, so it is as sure as the calculated order and structure."}, "notes": ["The remaining notes are on the crystal's structure and ground state.", "In our tests on five chlorides and bromides, the gap in r²SCAN with a U was up to 1.5 eV too narrow. We have tested no fluoride, whose gap may be several eV too narrow.", "r²SCAN+U+rVV10 can choose the wrong magnetic order, or give one to a crystal that really has none."], "caution": "The crystal's structure or ground state is in some doubt; see the notes after the results.", "structure": {"cell": {"a": 7.931, "c": 3.704}, "sites": [["Mn", "4f", 0.1343, 0.1343, 0], ["F", "4g", 0.1058, 0.8942, 0], ["F", "4g", 0.3757, 0.6243, 0], ["F", "8i", 0.122, 0.349, 0]], "relaxed_in": "r²SCAN+U+rVV10 (U = 1.7 eV on Mn)", "starting_structure": "a guess, made by putting other elements into another crystal's structure, and relaxing or resizing it with learned potentials"}, "values": {"is_altermagnet": false, "largest_spin_moment_within_a_sphere_μB": 2.34, "best_other_order_less_best_altermagnet_meV_per_magnetic_atom": -3.8}, "ground_state": {"method": "r²SCAN+U+rVV10", "program": "dft", "energy_above_hull_meV_per_atom": 36, "magnetic_order": "antiferromagnetic"}, "notes_on_the_results": {"notes": ["In the calculated order, spins are opposed in all of the Mn–Mn pairs at 3.01 Å and in all at 3.70 Å. The real crystal's pattern can be another.", "It isn't an altermagnet, since a translation takes one spin's atoms to the other's, which makes the two spins' bands the same at every k-point. Of the orders that were searched, the best altermagnet lies 3.8 meV per Mn higher. That compares the best order of each sort on the structure and k-points of the search's rougher runs, and so leaves out what each gains by relaxing.", "The remaining notes are on the crystal's structure and ground state.", "The crystal lies 36 meV per atom above another structure of this formula, one from the Materials Project in space group I4_1/a.", "In rougher runs, whose k-points may differ, another magnetic order lies only 2.3 meV per Mn above the one that is given, and has a gap in r²SCAN+U+rVV10 that is about 0.8 eV narrower."]}}